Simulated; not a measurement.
{"formula": "Sr3(BO3)2", "space_group": "C2/m", "property": "effective masses", "method": {"name": "r²SCAN without spin–orbit coupling or phonons, as the bare bands' conductivity masses, averaged over each edge's carriers at 300 K", "program": "The DFT code and BoltzTraP2 26.3.1", "known_error": "In our tests against HSE06 with spin–orbit coupling, r²SCAN's mean masses were 8% off for the electrons of 12 semiconductors and 13% off for the holes of nine, which were mostly too light."}, "notes": ["A carrier's mass is the harmonic mean over directions.", "The distance to the next band is the least at one k-point, among the states within 0.1 eV of the edge.", "The remaining notes are on the crystal's structure and ground state.", "The gap in r²SCAN is typically 20 to 30% too narrow, by our tests."], "structure": {"cell": {"a": 9.353, "b": 5.327, "c": 6.67, "beta": 118}, "sites": [["Sr", "2a", 0, 0, 0], ["Sr", "4i", 0.2002, 0, 0.6754], ["B", "4i", 0.4618, 0, 0.2626], ["O", "4i", 0.296, 0, 0.1441], ["O", "8j", 0.049, 0.277, 0.3173]], "relaxed_in": "r²SCAN", "starting_structure": "a calculated one from the Alexandria database"}, "values": {"electron_mass_mₑ": 0.6, "electron_masses_by_direction_mₑ": {"at 8° from the normal to the ab plane": 0.47, "along b": 0.67, "at 8° from a": 0.73}, "electron_density_of_states_mass_mₑ": 0.6, "effective_density_of_conduction_states_at_300_K_per_cm3": 1.2e+19, "conduction_bottom_at": "Γ", "distance_to_the_next_conduction_band_eV": 1.39, "hole_mass_mₑ": 1.8, "hole_masses_by_direction_mₑ": {"along b": 1.1, "at 10° from the normal to the bc plane": 1.4, "at 10° from c": 13}, "hole_density_of_states_mass_mₑ": 2.6, "effective_density_of_valence_states_at_300_K_per_cm3": 1e+20, "valence_top_at": "Γ", "distance_to_the_next_valence_band_eV": 0.23}, "ground_state": {"method": "r²SCAN", "program": "dft", "energy_above_hull_meV_per_atom": 49, "magnetic_order": "none"}, "notes_on_the_results": {"notes": ["The remaining notes are on the crystal's structure and ground state.", "The crystal lies 49 meV per atom above another structure of this formula, a measured one (COD 1100067) in space group R-3c."]}, "run_times": {"this_property": ["r²SCAN single point with band energies (11 atoms, 60 k-points, bands at 114 k-points): 15 s on 4 vCPUs (Intel Xeon).", "r²SCAN single point with band energies, 4 runs (11 atoms, 60 k-points): from 7 s (bands at 201 k-points) to 8 s (bands at 249 k-points) on 16 vCPUs (AMD EPYC), summing to 29 s.", "BoltzTraP2, band interpolation and Boltzmann transport (11 atoms, 3 bands, 532 irreducible k-points): 7 s on 4 vCPUs (Intel Xeon).", "Together these used 9.2 vCPU-minutes."]}}